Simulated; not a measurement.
{"series": "Exchange of hydroxide, oxide or water for C₂H₅NO₂, to give M(IV) with 2 × glycinate, at a net charge of +2", "what_changes": "the element M", "about": "These values are gathered from the members' own records, and the series may have further members that aren't given here. A pair of members is compared in the methods that have both. The methods disagree on it if two put it in opposite orders, each by more than any stated margin, and it's otherwise too close to tell if one is within that margin. Signs are counted likewise. A percentage is null where the mean size is within the margin. Agreement between methods doesn't show that they're right.", "quantities": [{"quantity": "log₁₀ K of exchange, with 12 outer waters", "methods_and_checks": ["Single points in def2-TZVPD and SMD water, with any CCSD(T) in a local approximation (DLPNO) and near its basis limit, on B3LYP-D4's structures and vibrations of the lowest forms that a learned potential proposed, at 25 °C. Any CCSD(T) has ωB97M-V's outer waters. All methods share their arrangements, which scatter by about 6 kJ/mol a solute, so small differences between members may be chance. We found too few measured constants of this sort to check it. As a rough guide, this is the check of our binding constants. Against 553 binding constants that were measured, or follow from measured constants, ωB97M-V's values with 12 outer waters were 2.5 powers of ten off on average (50% of their mean size), with a mean error of +1.8."], "members": [{"member": "Ti", "note": "[TiO(C₂H₅NO₂)(H₂O)₄]²⁺ + C₂H₅NO₂ ⇌ [TiO(C₂H₅NO₂)₂(H₂O)₃]²⁺ + H₂O.", "ωB97M-V": -0.1, "PBE0-D3(BJ)": -0.1, "r²SCAN-D4": -1.3}, {"member": "Zr", "note": "[Zr(C₂H₅NO₂)(OH)₂(H₂O)₄]²⁺ + C₂H₅NO₂ ⇌ [Zr(C₂H₄NO₂)(C₂H₅NO₂)(OH)(H₂O)₃]²⁺ + 2 H₂O.", "ωB97M-V": 4.4, "PBE0-D3(BJ)": 6.6, "r²SCAN-D4": 3.7}, {"member": "Hf", "note": "[Hf(C₂H₅NO₂)(OH)₂(H₂O)₃]²⁺ + C₂H₅NO₂ ⇌ [Hf(C₂H₄NO₂)(C₂H₅NO₂)(OH)(H₂O)₃]²⁺ + H₂O.", "ωB97M-V": 0.4, "PBE0-D3(BJ)": 0.5, "r²SCAN-D4": -0.7}], "agreement": {"margin": 0.5, "all methods": {"on_each_member's_sign": {"agree": 1, "disagree": 0, "too_close_to_tell": 2}, "on_each_pair's_order": {"agree": 2, "disagree": 0, "too_close_to_tell": 1}}, "PBE0-D3(BJ) against ωB97M-V": {"on_each_member's_sign": {"agree": 1, "disagree": 0, "too_close_to_tell": 2}, "on_each_pair's_order": {"agree": 2, "disagree": 0, "too_close_to_tell": 1}, "mean_difference": 0.767, "mean_absolute_difference_as_percent_of_the_mean_size": 46.9, "mean_absolute_difference_in_changes_between_members_as_percent_of_their_mean_size": 48.9}, "r²SCAN-D4 against ωB97M-V": {"on_each_member's_sign": {"agree": 1, "disagree": 0, "too_close_to_tell": 2}, "on_each_pair's_order": {"agree": 2, "disagree": 0, "too_close_to_tell": 1}, "mean_difference": -1.0, "mean_absolute_difference_as_percent_of_the_mean_size": 61.2, "mean_absolute_difference_in_changes_between_members_as_percent_of_their_mean_size": 11.1}}}, {"quantity": "log₁₀ K of exchange, with no outer waters", "methods_and_checks": ["Single points in def2-TZVPD and SMD water, with any CCSD(T) in a local approximation (DLPNO) and near its basis limit, on B3LYP-D4's structures and vibrations of the lowest forms that a learned potential proposed, at 25 °C. Each species' form was chosen by ωB97M-V, allowing for outer waters, and so needn't be its lowest without them, or in another method. We found too few measured constants of this sort to check it. As a rough guide, this is the check of our binding constants. Against 553 binding constants that were measured, or follow from measured constants, ωB97M-V's values with no outer waters were 9.3 powers of ten off on average (185% of their mean size), with a mean error of +9.3."], "members": [{"member": "Ti", "note": "[TiO(C₂H₅NO₂)(H₂O)₄]²⁺ + C₂H₅NO₂ ⇌ [TiO(C₂H₅NO₂)₂(H₂O)₃]²⁺ + H₂O.", "ωB97M-V": 7.5, "PBE0-D3(BJ)": 7.8, "r²SCAN-D4": 8.3, "LC-ωPBE-D3(BJ)": 7.4}, {"member": "Zr", "note": "[Zr(C₂H₅NO₂)(OH)₂(H₂O)₄]²⁺ + C₂H₅NO₂ ⇌ [Zr(C₂H₄NO₂)(C₂H₅NO₂)(OH)(H₂O)₃]²⁺ + 2 H₂O.", "ωB97M-V": 4.7, "PBE0-D3(BJ)": 6.8, "r²SCAN-D4": 3.6, "LC-ωPBE-D3(BJ)": 6.5}, {"member": "Hf", "note": "[Hf(C₂H₅NO₂)(OH)₂(H₂O)₃]²⁺ + C₂H₅NO₂ ⇌ [Hf(C₂H₄NO₂)(C₂H₅NO₂)(OH)(H₂O)₃]²⁺ + H₂O.", "ωB97M-V": 3.7, "PBE0-D3(BJ)": 4.6, "r²SCAN-D4": 2.9, "LC-ωPBE-D3(BJ)": 4.3}], "agreement": {"margin": 0.5, "all methods": {"on_each_member's_sign": {"agree": 3, "disagree": 0}, "on_each_pair's_order": {"agree": 3, "disagree": 0}}, "PBE0-D3(BJ) against ωB97M-V": {"on_each_member's_sign": {"agree": 3, "disagree": 0}, "on_each_pair's_order": {"agree": 3, "disagree": 0}, "mean_difference": 1.1, "mean_absolute_difference_as_percent_of_the_mean_size": 20.8, "mean_absolute_difference_in_changes_between_members_as_percent_of_their_mean_size": 47.4}, "r²SCAN-D4 against ωB97M-V": {"on_each_member's_sign": {"agree": 3, "disagree": 0}, "on_each_pair's_order": {"agree": 3, "disagree": 0}, "mean_difference": -0.367, "mean_absolute_difference_as_percent_of_the_mean_size": 17.0, "mean_absolute_difference_in_changes_between_members_as_percent_of_their_mean_size": 50.0}, "LC-ωPBE-D3(BJ) against ωB97M-V": {"on_each_member's_sign": {"agree": 3, "disagree": 0}, "on_each_pair's_order": {"agree": 3, "disagree": 0}, "mean_difference": 0.767, "mean_absolute_difference_as_percent_of_the_mean_size": 15.7, "mean_absolute_difference_in_changes_between_members_as_percent_of_their_mean_size": 50.0}}}, {"quantity": "the product's shortest bond from the centre to that ligand, in Å", "methods_and_checks": ["B3LYP-D4 in C-PCM water, with no outer waters. Each species' form was chosen by ωB97M-V, allowing for outer waters, and so needn't be its lowest without them, or in another method."], "members": [{"member": "Ti", "note": "In [TiO(C₂H₅NO₂)₂(H₂O)₃]²⁺.", "B3LYP-D4": 2.002}, {"member": "Zr", "note": "In [Zr(C₂H₄NO₂)(C₂H₅NO₂)(OH)(H₂O)₃]²⁺.", "B3LYP-D4": 2.12}, {"member": "Hf", "note": "In [Hf(C₂H₄NO₂)(C₂H₅NO₂)(OH)(H₂O)₃]²⁺.", "B3LYP-D4": 2.129}]}]}